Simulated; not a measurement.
{"formula": "Pd9BiSb2", "space_group": "P4/mmm", "property": "relaxed structure and formation energy", "method": {"name": "r²SCAN", "program": "our DFT code", "known_error": "On compounds other than oxides and halides in our tests, it missed measured formation enthalpies by 0.06 eV per atom and volumes by 1.6% on average. Its competing phases and elements may have used any of our builds. Put on one zero, their energies agreed within 0.13 meV per atom in nine of ten, but about one magnetic run in fifty ended in another state."}, "notes": ["A learned potential took the relaxation's first steps, and DFT finished it. No distortion of lower symmetry was looked for, except any that an order of spins or orbitals brings, so the crystal may be unstable against one.", "The values with spin–orbit coupling rest on a further run, with no atom moved. All the others leave it out. In our tests on six compounds, our DFT code and VASP differed by 0.01 eV per atom on average in the coupling's effect on the formation energy.", "The hull is built from a list of measured and predicted phases of these elements, in the same method. Most of those were relaxed by a learned potential and then loosely by DFT, which in a few left the potential's cell as it was.", "In our tests the cohesive energies of 22 transition metals missed by 0.4 eV per atom on average, and a compound carries its elements' errors in proportion.", "Without spin–orbit coupling, which lowers free atoms of Tl, Pb, Bi and Po, the cohesive energy is too high.", "The states at the Fermi level are averaged over about 0.1 eV.", "A label such as Pd1 counts that element's sites, in the structure's order.", "The formation energy is relative to fcc Pd (ferromagnetic in r²SCAN, unlike the real metal; the moments lower that metal by about 10 meV per Pd atom), rhombohedral Bi and rhombohedral Sb.", "Our list of phases has no other structure of this formula, so none was compared."], "values": {"formation_energy_eV_per_atom": -0.303, "energy_above_hull_meV_per_atom": 61, "cohesive_energy_eV_per_atom": 3.99, "band_gap_eV": 0.0, "states_at_fermi_level_per_eV_per_atom": 0.9, "unenhanced_sommerfeld_coefficient_mJ_per_K2_per_mol_of_atoms": 2.13, "density_g_per_cm3": 11.74, "volume_Å3_per_atom": 16.62, "magnetic_order": "none", "formation_energy_with_spin_orbit_eV_per_atom": -0.283, "band_gap_with_spin_orbit_eV": 0.0, "states_at_fermi_level_with_spin_orbit_per_eV_per_atom": 0.81, "dimensions_of_bonding": 3, "is_polar": false, "nearest_neighbours_Å": {"Pd–Sb": 2.82, "Pd–Pd": 2.83, "Pd–Bi": 2.87}, "neighbours": {"Pd1": "4 Bi at 2.87 Å and 8 Pd at 2.93 Å [cuboctahedron]", "Pd2": "8 Pd (4 at 2.83 and 4 at 2.87 Å) and 4 Sb at 2.84 Å [cuboctahedron]", "Pd3": "8 Pd at 2.83 Å and 4 Sb at 2.87 Å [cuboctahedron]", "Pd4": "2 Sb at 2.82 Å, 8 Pd (2 at 2.83, 4 at 2.87 and 2 at 2.93 Å) and 2 Bi at 2.93 Å [cuboctahedron]", "Bi": "12 Pd (4 at 2.87 and 8 at 2.93 Å) [cuboctahedron]", "Sb": "12 Pd (4 at 2.82, 4 at 2.84 and 4 at 2.87 Å) [cuboctahedron]"}, "shortest_distances_of_other_pairs_Å": {"Sb–Sb": 3.99}, "lowest_mixture_of_other_formulas": [{"formula": "Pd20Sb7", "space_group": "R-3", "share_of_atoms": 0.643, "formation_energy_eV_per_atom": -0.439, "structure_is_from": "the Materials Project"}, {"formula": "Pd3Bi", "space_group": "Pmma", "share_of_atoms": 0.286, "formation_energy_eV_per_atom": -0.239, "structure_is_from": "the Materials Project"}, {"formula": "Pd5Bi", "space_group": "C2/m", "share_of_atoms": 0.071, "formation_energy_eV_per_atom": -0.195, "structure_is_from": "Alexandria"}], "energy_above_that_mixture_meV_per_atom": 61}, "structure": {"cell": {"a": 4.054, "c": 12.134}, "sites": [["Pd", "1a", 0, 0, 0], ["Pd", "2e", 0, 0.5, 0.5], ["Pd", "2g", 0, 0, 0.3369], ["Pd", "4i", 0, 0.5, 0.1742], ["Bi", "1c", 0.5, 0.5, 0], ["Sb", "2h", 0.5, 0.5, 0.3356]], "relaxed_in": "r²SCAN", "before_relaxation": {"source": "a calculated one from the Alexandria database", "space_group": "P4/mmm", "cell": {"a": 4.089, "c": 12.241}, "sites": [["Pd", "1a", 0, 0, 0], ["Pd", "2e", 0, 0.5, 0.5], ["Pd", "2g", 0, 0, 0.3371], ["Pd", "4i", 0, 0.5, 0.1746], ["Bi", "1c", 0.5, 0.5, 0], ["Sb", "2h", 0.5, 0.5, 0.3357]]}}, "notes_on_the_results": {"notes": ["No lower state came from starting with parallel or opposed spins."]}, "run_times": {"relaxation_and_ground_state": ["The learned potential PET-MAD, first guess at the structure, which DFT may not use (12 atoms): 17 s on 4 vCPUs (Intel Xeon).", "Our DFT code, r²SCAN single point, 13 runs (12 atoms): from 9 s (144 k-points, light settings) to 50 s (144 k-points, spin-polarised, light settings) on 4 vCPUs, summing to 4.8 min.", "Our DFT code, r²SCAN relaxation (12 atoms, 243 k-points, 5 steps): 10 s on 16 vCPUs (AMD EPYC).", "Our DFT code, r²SCAN single point with band energies (12 atoms, 256 k-points, bands at 130 k-points): 15 s on 16 vCPUs (AMD EPYC).", "Our DFT code, r²SCAN single point with density of states (12 atoms, 147 k-points, 1,176-point k-mesh for the density of states): 12 s on 16 vCPUs (AMD EPYC).", "Our DFT code, r²SCAN+SOC single point with density of states (12 atoms, 147 k-points, 1,176-point k-mesh for the density of states): 28 s on 16 vCPUs (AMD EPYC).", "Together these used 38 vCPU-minutes."]}}